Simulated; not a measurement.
{"formula": "C20H12N4S2Se2", "space_group": "P2_1/c", "property": "orbital make-up of the electronic states", "method": {"name": "r²SCAN+rVV10, with Löwdin's projections of the states", "program": "our DFT code", "known_error": "In our tests on 61 crystals, our DFT code and VASP agreed within 0.05 eV on a centre and 1 point on a share nine times in ten, but another choice of orbitals often changes a share by 10 to 60% of itself, and typically moves a centre by 0.1 eV, or by 0.3 for an early metal's d and 0.7 for a metal's p."}, "notes": ["Our DFT code projects the states on free atoms' orbitals, made orthogonal by Löwdin's method, and our own script averages over energy, so counts and shares are approximate.", "A shell's centre is the mean energy of the middle 80% of its filled states, over all its element's atoms, and its marks are the means around their 10% and 90% points. Its count includes its share of the bonds, so a formally empty shell has one too.", "What a shell has below the lowest energy that is counted, as in the 2s bands of N, O and F, is left out, so its count can be short.", "Energies are from the valence-band top, and states are counted down to −12 eV. A shell may have gaps between its marks, so its centre is a mean and needn't be a level. Weight in a distant band can pull a mark far out, and the centre too.", "The shares of the highest filled and the lowest empty state are means over any states that are degenerate with them. Those within 0.3 eV can differ, since a flatter band nearby can outweigh that state.", "The rest of the states lies in shells that aren't named, such as most elements' outer s, or in no orbital, as between the atoms.", "These states are calculated without spin–orbit coupling, which would split Se 4p."], "caution": "The crystal's structure or ground state is in some doubt; see the notes after the results.", "structure": {"cell": {"a": 8.758, "b": 4.547, "c": 23.931, "beta": 111}, "sites": [["C", "4e", 0.0764, 0.1042, 0.0847], ["C", "4e", 0.0811, 0.0441, 0.507], ["C", "4e", 0.0916, 0.6904, 0.4274], ["C", "4e", 0.1021, 0.7238, 0.1665], ["C", "4e", 0.1544, 0.2402, 0.0509], ["C", "4e", 0.1588, 0.8859, 0.1292], ["C", "4e", 0.1699, 0.5954, 0.9742], ["C", "4e", 0.1862, 0.159, 0.7508], ["C", "4e", 0.2197, 0.5315, 0.2056], ["C", "4e", 0.3662, 0.5464, 0.197], ["H", "4e", 0.0218, 0.2441, 0.3347], ["H", "4e", 0.0624, 0.2486, 0.7325], ["H", "4e", 0.196, 0.0339, 0.791], ["H", "4e", 0.2797, 0.1818, 0.0578], ["H", "4e", 0.2712, 0.1567, 0.2643], ["H", "4e", 0.4755, 0.0803, 0.7194], ["N", "4e", 0.1855, 0.5854, 0.3993], ["N", "4e", 0.3253, 0.5372, 0.9844], ["Se", "4e", 0.3832, 0.749, 0.4324], ["S", "4e", 0.3616, 0.707, 0.6425]], "relaxed_in": "r²SCAN+rVV10", "starting_structure": "a measured one from the Crystallography Open Database"}, "values": {"filled_shells": {"C 2p": {"electrons_per_atom": 2.7, "centre_eV": -5.5, "lower_mark_eV": -9.6, "upper_mark_eV": -1.6}, "H 1s": {"electrons_per_atom": 0.6, "centre_eV": -6.07, "lower_mark_eV": -9.5, "upper_mark_eV": -4.0}, "N 2p": {"electrons_per_atom": 3.5, "centre_eV": -4.28, "lower_mark_eV": -8.4, "upper_mark_eV": -2.2}, "Se 4p": {"electrons_per_atom": 3.2, "centre_eV": -4.23, "lower_mark_eV": -8.3, "upper_mark_eV": -1.4}, "S 3p": {"electrons_per_atom": 3.8, "centre_eV": -3.95, "lower_mark_eV": -7.6, "upper_mark_eV": -1.4}}, "shares_within_0.3_eV_of_the_valence_band_top_percent": {"C 2p": 85, "N 2p": 7, "S 3p": 5, "H 1s": 1, "the rest": 1}, "shares_within_0.3_eV_of_the_conduction_band_bottom_percent": {"C 2p": 38, "N 2p": 34, "Se 4p": 22, "S 3p": 2, "the rest": 3}, "shares_of_the_highest_filled_state_percent": {"C 2p": 84, "N 2p": 8, "S 3p": 6, "H 1s": 1, "the rest": 1}, "shares_of_the_lowest_empty_state_percent": {"C 2p": 48, "N 2p": 29, "Se 4p": 19, "S 3p": 1, "the rest": 3}}, "ground_state": {"method": "r²SCAN+rVV10", "program": "our DFT code", "energy_above_hull_meV_per_atom": 264, "magnetic_order": "none"}, "notes_on_the_results": {"notes": ["The remaining notes are on the crystal's structure and ground state.", "In our tests on crystals of molecules, so narrow a gap in r²SCAN+rVV10 was typically 25 to 40% narrower than HSE06's, which may itself be too narrow."]}, "run_times": {"this_property": ["Our DFT code, r²SCAN+rVV10 single point with density of states (80 atoms, 54 k-points, 252-point k-mesh for the density of states): 7.0 min on 16 vCPUs (Intel Xeon)."]}}